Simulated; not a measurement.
{"formula": "Sr2CaMoO6", "space_group": "P2_1/c", "property": "lattice thermal conductivity", "of": {"temperature_K": 300}, "method": {"name": "the phonons' Boltzmann equation with three-phonon, four-phonon and isotope scattering, and wave-like tunnelling between branches, on forces from r²SCAN", "program": "The DFT code, phono3py 4.13 and FourPhonon 1.3, with our own scripts for the force constants", "known_error": "In our test of r²SCAN near 300 K on 44 crystals that are bonded in three dimensions, it lay typically 13% above single crystals' measured values and 50% above polycrystals', and one in ten was off by a factor of 2."}, "notes": ["The conductivity is a mean over directions, for the perfect lattice as it is at 0 K, whether or not that survives to this temperature.", "The force constants were fitted to the forces in 70 randomly displaced supercells, with Born charges found by perturbation theory with r²SCAN.", "The strongest bonds set the cubic forces' share, which says little of a loosely held atom.", "The carriers' medians are weighted by the heat that each mode carries, and that of the free path needn't be the product of the other two. These medians follow whichever modes still carry the heat, so more scattering can raise them.", "Branches are counted from the lowest at each wavevector.", "The phonons' mesh has 315 wavevectors, and a listed mode's share of the heat is that of all its equivalent wavevectors together. The modes nearest Γ also stand for the longer waves that the mesh misses, so their shares, and those of the lowest frequencies, depend on the mesh.", "Tunnelling between branches is in the conductivity, and is left out of the shares of the heat and of the medians.", "The grains' walls are taken to scatter every phonon. The values by axis within one grain have the bulk crystal's tunnelling.", "Wavevectors q are in the reciprocal axes of the conventional cell.", "The remaining notes are on the crystal's structure and ground state.", "The gap in r²SCAN is typically 20 to 30% too narrow, by our tests."], "structure": {"cell": {"a": 5.749, "b": 5.871, "c": 9.979, "beta": 124.98}, "sites": [["Sr", "4e", 0.2583, 0.044, 0.7486], ["Ca", "2a", 0, 0, 0], ["Mo", "2d", 0.5, 0, 0.5], ["O", "4e", 0.191, 0.0268, 0.2733], ["O", "4e", 0.2714, 0.687, 0.04], ["O", "4e", 0.3644, 0.2322, 0.0475]], "relaxed_in": "r²SCAN", "starting_structure": "a measured one from the Crystallography Open Database"}, "values": {"conductivity_W_per_m_K": 2.3, "conductivity_by_axis_W_per_m_K": {"a": 2.2, "b": 2.2, "c": 2.5}, "principal_conductivities_W_per_m_K": [2.2, 2.2, 2.6], "isotopically_pure_conductivity_W_per_m_K": 2.3, "conductivity_in_100_nm_grains_W_per_m_K": 1.8, "conductivity_by_axis_within_one_100_nm_grain_W_per_m_K": {"a": 1.7, "b": 1.7, "c": 2.0}, "frequency_below_which_heat_is_carried_in_100_nm_grains_cm-1": {"50%": 67, "90%": 263}, "percent_of_heat_by_the_lowest_three_branches_in_100_nm_grains": 65, "lattice_thermal_diffusivity_mm2_per_s": 0.95, "isochoric_heat_capacity_MJ_per_m3_K": 2.42, "heat_carriers": {"median_free_path_nm": 24, "median_speed_km_per_s": 3.1, "median_lifetime_ps": 6.9, "percent_of_heat_capacity_that_carries_half_the_heat": 0.42}, "frequency_below_which_heat_is_carried_cm-1": {"50%": 53, "90%": 222}, "percent_of_heat_by_frequency_cm-1": {"0 to 50": 43, "50 to 100": 36, "100 to 150": 8, "150 to 200": 4, "200 to 250": 2, "250 to 300": 2, "300 to 350": 1, "350 to 400": 3, "over 400": 3}, "percent_of_heat_by_branch": {"1": 23, "2": 23, "3": 27, "4": 2, "5": 1, "6": 1, "7 to 60": 23}, "modes_that_carry_the_most_heat": [{"branch": 3, "at": "q = (1/9, 0, −1/5)", "equivalent_wavevectors": 2, "frequency_cm-1": 47, "speed_km_per_s": 6.2, "lifetime_ps": 16, "percent_of_heat": 5.1}, {"branch": 3, "at": "q = (0, 0, 1/5)", "equivalent_wavevectors": 2, "frequency_cm-1": 53, "speed_km_per_s": 6.1, "lifetime_ps": 13, "percent_of_heat": 4.5}, {"branch": 3, "at": "q = (1/9, 0, 0)", "equivalent_wavevectors": 2, "frequency_cm-1": 49, "speed_km_per_s": 5.9, "lifetime_ps": 12, "percent_of_heat": 3.8}, {"branch": 3, "at": "q = (1/9, 1/7, −1/5)", "equivalent_wavevectors": 4, "frequency_cm-1": 67, "speed_km_per_s": 5.4, "lifetime_ps": 7.1, "percent_of_heat": 3.4}, {"branch": 1, "at": "q = (0, 1/7, 0)", "equivalent_wavevectors": 2, "frequency_cm-1": 29, "speed_km_per_s": 3.4, "lifetime_ps": 25, "percent_of_heat": 3.0}, {"branch": 3, "at": "q = (0, 1/7, 0)", "equivalent_wavevectors": 2, "frequency_cm-1": 48, "speed_km_per_s": 5.3, "lifetime_ps": 9.2, "percent_of_heat": 2.7}, {"branch": 3, "at": "q = (0, 1/7, 1/5)", "equivalent_wavevectors": 4, "frequency_cm-1": 71, "speed_km_per_s": 5.5, "lifetime_ps": 5.6, "percent_of_heat": 2.7}, {"branch": 2, "at": "q = (0, 1/7, 0)", "equivalent_wavevectors": 2, "frequency_cm-1": 31, "speed_km_per_s": 3.7, "lifetime_ps": 17, "percent_of_heat": 2.5}], "heat_capacity_weighted_anharmonic_linewidth_percent_of_frequency": 3.9, "cubic_forces_at_classical_thermal_displacements_percent_of_harmonic": 16, "four_phonon_percent_of_heat_carrying_phonons_scattering": 11, "tunnelling_percent_of_conductivity": 19}, "ground_state": {"method": "r²SCAN", "program": "dft", "energy_above_hull_meV_per_atom": 0, "magnetic_order": "none"}, "notes_on_the_results": {"notes": ["The direction of the lowest principal value lies along b.", "The conductivity would be 11% higher without four-phonon scattering, and unchanged in the relaxation-time approximation.", "Our own correction for the longest sound waves, which phono3py's mesh samples poorly, gives 16% of the conductivity.", "Tunnelling isn't calculated again for the mean values without four-phonon scattering, with one isotope of each element and in grains, but is held at 0.45 W/(m K).", "By the fitted force constants, the lowest optical mode at Γ is 85 cm⁻¹, with 64% of its kinetic energy on Sr, 18% on Mo and 16% on O; and the lowest mode of the waves that double the cell, at q = (0, 0, 1/2), is 64 cm⁻¹, moving the atoms mostly along a, with 49% of its kinetic energy on Sr, 22% on O and 20% on Mo.", "A separate calculation of its harmonic spectrum, by frozen waves, found no imaginary mode at its own wavevectors."]}, "run_times": {"this_property": ["Drawing of randomly displaced supercells: 2 s on 4 vCPUs (Intel Xeon).", "r²SCAN single point, 74 runs: from 8 s (60 atoms, 6 k-points) to 37 s (100 atoms, 6 k-points) on 16 vCPUs, summing to 20 min.", "r²SCAN DFPT permittivity and Born charges with their ground state (20 atoms, 60 k-points, further k-points of its own for the field's response): 25 s on 16 vCPUs (AMD EPYC).", "phono3py and FourPhonon, phonon Boltzmann transport with three-phonon scattering and randomly sampled four-phonon processes, after a fit of force constants to given forces (20 atoms, 315 three-phonon q-points): 6.5 min on 16 vCPUs (AMD EPYC).", "Together these used 7.3 vCPU-hours."]}}